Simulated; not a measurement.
{"formula": "SrZnMnF6", "space_group": "P312", "property": "lattice thermal conductivity", "of": {"temperature_K": 600}, "method": {"name": "the phonons' Boltzmann equation with three-phonon, four-phonon and isotope scattering but none by spins, and wave-like tunnelling between branches, on forces from r²SCAN+U", "program": "The DFT code, phono3py 4.13 and FourPhonon 1.3, with our own scripts for the force constants", "known_error": "In our tests near 300 K, some in PBEsol, crystals that were too anharmonic for this method or had imaginary modes came out at 0.3 to 4 times the measured value."}, "notes": ["The crystal is taken as perfectly ordered, and any mixing of its elements on one kind of site, as in a solid solution, would usually lower the conductivity, and greatly if their masses differ widely.", "The forces are those of the ferromagnetic state that was calculated, at 0 K. Heat that the spins carry is left out, and so is their scattering of phonons. That scattering would lower the lattice's part, above all where the spins are disordered. In our test at 300 K, MnF₂, MnO and MnTe, and NiO and Fe₂O₃ with a U, came out at 0.7 to 1.4 times their measured conductivities, but Cr₂O₃ at 3.4 times.", "Wavevectors q are in the reciprocal axes of the conventional cell.", "The remaining notes are on the crystal's structure and ground state.", "In our tests on five chlorides and bromides, the gap in r²SCAN with a U was up to 1.5 eV too narrow. We have tested no fluoride, whose gap may be several eV too narrow.", "r²SCAN+U can choose the wrong magnetic order, or give one to a crystal that really has none."], "caution": "Some of these results are doubtful; see the notes after them.", "values": {"conductivity_W_per_m_K": null}, "structure": {"cell": {"a": 5.428, "c": 5.188}, "sites": [["Sr", "1a", 0, 0, 0], ["Zn", "1d", "1/3", "2/3", 0.5], ["Mn", "1f", "2/3", "1/3", 0.5], ["F", "6l", 0.0114, 0.3654, 0.283]], "relaxed_in": "r²SCAN+U (U = 1.7 eV on Mn)", "starting_structure": "a calculated one from the Alexandria database"}, "ground_state": {"method": "r²SCAN+U", "program": "dft", "energy_above_hull_meV_per_atom": 27, "magnetic_order": "ferromagnetic", "kind_of_order_is_decided_in_this_method": false}, "notes_on_the_results": {"notes": ["The conductivity isn't settled, since in displacements as large as thermal motion's at 600 K the cubic forces are 35.5% of the harmonic ones, and we trust force constants of the lattice at rest only up to 30%. The fitted force constants give no imaginary phonon.", "Its phonons' widths are on average 10.7% of their frequencies, where we trust this perturbation theory only up to 8%. The solution itself came to 1.58 W/(m K), as a mean over directions. That and the figures below may be far off, and count as no values. In our tests, crystals that were too anharmonic mostly came out at 0.4 to 0.9 times their measured conductivities, but CuI at 4 times. The force constants were fitted to the forces in 158 randomly displaced supercells, with Born charges found by perturbation theory with PBEsol+U, on the crystal as relaxed in that, with a U of 3.9 eV on Mn.", "By direction, the solution came to 1.67 W/(m K) in the plane of a and b, and 1.38 along c.", "The heat capacity is 2.73 MJ/(m³ K). In displacements as large as classical thermal motion's, the cubic forces are 36% of the harmonic ones. The strongest bonds set that figure, which says little of a loosely held atom. Over all the modes, most of which carry little heat, the phonons' widths are on average 10.7% of their frequencies. Four-phonon collisions make 22% of the scattering of those that carry the heat.", "Half of the heat is carried by phonons below 45 cm⁻¹, and nine tenths below 155, in a spectrum that reaches 456. Half is carried by free paths of over 6.7 nm, in modes that hold 0.83% of the heat capacity. Half is carried by phonons that are faster than 2.4 km/s, and half by those that live longer than 2.6 ps. These medians follow whichever modes still carry the heat, so more scattering can raise them.", "By frequency, in steps of 25 cm⁻¹ from zero, the shares of the heat are 18, 37, 19, 7, 5, 4, 2, 2 and 2%, with 4% above 225. By branch, counted from the lowest at each wavevector, the first 6 carry 27, 30, 19, 3, 3 and 2%, and the other 21 together 16%.", "These are the 8 modes with the largest shares of the heat on this mesh of 1,331 wavevectors, each with its number of equivalent wavevectors, its frequency, speed and lifetime, and their joint share: branch 3 at q = (1/11, 0, 0), ×6, 33 cm⁻¹, 5.1 km/s, 8.7 ps, 5.7%; branch 2 at q = (1/11, 0, 1/11), ×12, 22 cm⁻¹, 3.3 km/s, 12 ps, 5.4%; branch 1 at q = (1/11, 0, 1/11), ×12, 18 cm⁻¹, 2.3 km/s, 19 ps, 4.4%; branch 2 at q = (1/11, 0, 0), ×6, 21 cm⁻¹, 3.1 km/s, 17 ps, 4.2%; branch 3 at q = (1/11, 0, 1/11), ×12, 44 cm⁻¹, 4.8 km/s, 3.6 ps, 3.6%; branch 2 at q = (2/11, 0, 1/11), ×12, 38 cm⁻¹, 3.2 km/s, 5.7 ps, 2.0%; branch 2 at q = (1/11, 0, 2/11), ×12, 38 cm⁻¹, 3.5 km/s, 4.4 ps, 1.8%; branch 3 at q = (1/11, 1/11, 0), ×6, 57 cm⁻¹, 5.1 km/s, 3.3 ps, 1.6%. The modes nearest Γ also stand for the longer waves that the mesh misses, so their shares, and those of the lowest frequencies, depend on the mesh. The four-phonon rates are sampled at random, so the lifetime and share of a mode that is scattered mostly that way can be far off.", "It would be 19% higher without four-phonon scattering, the same with one isotope of each element, and the same by relaxation times, which treat every collision as resisting the flow. Tunnelling between modes gives 35% of it, or 0.56 W/(m K), which is left out of the shares of the heat above. Our own correction for the longest sound waves, which phono3py's mesh samples poorly, gives 8% of the conductivity. In grains of 100 nm, whose walls scatter every phonon, it is 1.44 W/(m K), or 91% as much. That includes 0.56 W/(m K) of tunnelling, which was calculated again with the walls' scattering added to the modes' widths. Of the heat in those grains, tunnelling aside, half is carried below 52 cm⁻¹ and nine tenths below 172, and the lowest three branches carry 73%. With tunnelling, the conductivity within such a grain is 1.53 W/(m K) along a, 1.53 along b and 1.26 along c. Tunnelling isn't calculated again for the mean values without four-phonon scattering and with one isotope of each element, but is held at 0.56 W/(m K).", "By the fitted force constants, the lowest optical mode at Γ is 79 cm⁻¹, with 62% of its kinetic energy on F and 26% on Sr; and the lowest mode of the waves that double the cell, at L, is 21 cm⁻¹, moving the atoms mostly perpendicular to c, with 47% of its kinetic energy on Sr, 27% on F, 15% on Mn and 12% on Zn. Under 40 cm⁻¹ the fit can be off by tens of cm⁻¹, and can hide a weak instability. A mode can be low because its atoms are heavy, so these shares needn't show which atom is held most loosely.", "At 600 K its phonons are strongly damped. Heat then also shifts their frequencies, which is left out, and can change the value by a third or more.", "A separate calculation of its harmonic spectrum, by frozen waves, found no imaginary mode at its own wavevectors.", "The remaining notes are on the crystal's structure and ground state.", "The magnetic order is undecided, since the lowest states are too close to rank with confidence.", "The gap depends on the order: in r²SCAN+U and on the same k-points, another state, with opposed spins and no net moment, has a gap that is 0.17 eV wider."]}, "run_times": {"this_property": ["Drawing of randomly displaced supercells: 2 s on 4 vCPUs (AMD EPYC).", "r²SCAN+U single point, 116 runs (spin-polarised): from 9 s (36 atoms, 2×2×2 k-mesh) to 30 s (45 atoms, 16 k-points) on 16 vCPUs, summing to 28 min.", "r²SCAN+U single point, 46 runs (spin-polarised): from 19 s (27 atoms, 2×2×2 k-mesh) to 28 s (36 atoms, 6 k-points) on 4 vCPUs (AMD EPYC), summing to 19 min.", "PBEsol+U single point, 2 runs (9 atoms, spin-polarised): 8 s (81 k-points) and 14 s (7×7×7 k-mesh) on 4 vCPUs (AMD EPYC).", "PBEsol+U relaxation (9 atoms, 81 k-points, spin-polarised, 5 steps): 16 s on 4 vCPUs (AMD EPYC).", "PBEsol+U single point with band energies, 3 runs (9 atoms, 7×7×7 k-mesh, spin-polarised): from 16 s (bands at 12 k-points) to 22 s (bands at 66 k-points) on 4 vCPUs (AMD EPYC), summing to 56 s.", "PBEsol+U DFPT permittivity and Born charges with their ground state (9 atoms, 81 k-points, further k-points of its own for the field's response, spin-polarised): 34 s on 4 vCPUs (AMD EPYC).", "phono3py and FourPhonon, phonon Boltzmann transport with three-phonon scattering and randomly sampled four-phonon processes, after a fit of force constants to given forces (9 atoms, 1,331 three-phonon q-points): 5.8 min on 16 vCPUs (AMD EPYC).", "Together these used 10 vCPU-hours."]}}